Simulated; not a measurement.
{"formula": "VAgGa", "space_group": "P4/nmm", "property": "electric field gradients and quadrupole couplings", "method": {"name": "r²SCAN", "program": "dft", "known_error": "In our tests on 74 crystals, none a known magnet or with a U, 83 quadrupole couplings lay typically 10% from the measured ones, but small ones can be far off, and in four salts with nearly degenerate d orbitals Fe's Mössbauer splittings were mostly 1.6 to 3 times too large."}, "notes": ["The gradients are for atoms at rest. Vzz is the tensor's principal value of largest size. A coupling is the size of eQVzz/h, for the isotope's tabulated quadrupole moment Q (Stone, IAEA, INDC(NDS)-0833, 2021).", "The gradients are those of the magnetic state, whose order, uneven filling of the orbitals or slight distortion can give a site a gradient or an asymmetry that the structure's symmetry forbids. Where it makes a site's atoms differ, the largest is given. An NQR line leaves out the hyperfine field of that order, which would split it."], "caution": "Some of these results are doubtful; see the notes after them.", "values": {"sites": {"V": {"Vzz_1e21_V_per_m2": 3.27, "asymmetry": 0.0, "isotope": "51V", "quadrupole_coupling_size_MHz": 4.12, "highest_NQR_line_MHz": 0.882}, "Ag": {"Vzz_1e21_V_per_m2": -4.07, "asymmetry": 0.0}, "Ga": {"Vzz_1e21_V_per_m2": -1.62, "asymmetry": 0.0, "Vzz_axis": "along c (towards a neighbouring V)", "isotope": "69Ga", "quadrupole_coupling_size_MHz": 6.72, "highest_NQR_line_MHz": 3.36}}}, "structure": {"origin_choice": 2, "cell": {"a": 3.141, "c": 9.314}, "sites": [["V", "2c", 0.25, 0.25, 0.0654], ["Ag", "2c", 0.25, 0.25, 0.3959], ["Ga", "2c", 0.25, 0.25, 0.7777]], "relaxed_in": "r²SCAN", "starting_structure": "a calculated one from the Alexandria database"}, "ground_state": {"method": "r²SCAN", "program": "dft", "energy_above_hull_meV_per_atom": 88, "magnetic_order": "antiferromagnetic"}, "notes_on_the_results": {"notes": ["By Löwdin's projections, Ga's p orbital along the axis of Vzz holds 0.95 electrons, and the two across it 0.85 each on average. These counts move charge from anions to cations, so they compare only between sites with like neighbours, and to about 0.03 electron. In our tests an imbalance of under 0.2 electron followed the gradient poorly.", "At V and Ag, a coarser mesh of k-points may change the gradient by up to a quarter, or by 0.04 × 10²¹ V/m² where it is small.", "The remaining notes are on the crystal's structure and ground state.", "Only some starts reach its moments, and DFT often gives such a metal moments that the real one lacks, so this one's may not be real."]}, "run_times": {"this_property": ["r²SCAN single point with electric field gradients, 2 runs (12 atoms, spin-polarised): 22 s (484 k-points) and 59 s (1,024 k-points) on 16 vCPUs (AMD EPYC).", "r²SCAN single point (12 atoms, 484 k-points, spin-polarised): 24 s on 16 vCPUs (AMD EPYC).", "Together these used 28 vCPU-minutes."]}}